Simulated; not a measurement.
{"formula": "NiAl", "space_group": "Pm-3m", "property": "the formation energy and the cohesive energy", "method": {"name": "the RPA on formation and cohesion, starting from the crystal as relaxed in r²SCAN", "program": "VASP 6.6.1", "as_run": ["VASP calculated the energy by the RPA, with exact exchange, on r²SCAN's orbitals, for the structure that r²SCAN relaxed, and moved no atom."], "by_quantity": ["formation energy, cohesive energy: RPA"], "in_general": "Exact exchange plus correlation in the random-phase approximation (RPA), on r²SCAN's orbitals, for the relaxed crystal, its elements and most free atoms, without vibrations. It takes metals and magnets. In our tests it missed 41 measured formation enthalpies by 0.05 eV per atom on average, and r²SCAN by 0.07. Twelve light insulators' cohesive energies were 0.1 to 0.4 eV per atom below the measurements in Goldzak et al. (2022). VASP gives the exchange and correlation energies. In a second check, our DFT code repeats them for the crystal and most elements, but no free atom. Our own scripts combine and extrapolate runs with several cutoffs, k-meshes, boxes and frozen cores.", "caveats": ["The error is judged from the changes with the k-mesh and from tests against a second program. The cohesive energy's error also has an allowance for the free atoms, which is largest, and partly a guess, for an open d shell. Both errors leave out the RPA's own error.", "The RPA's orbitals, r²SCAN's and not PBEsol's, were chosen here partly because they matched measured energies and volumes slightly better, in tests that may have included this crystal."]}, "notes": ["VASP calculated the energy by the RPA, with exact exchange, on r²SCAN's orbitals, for the structure that r²SCAN relaxed, and moved no atom.", "The error is judged from the changes with the k-mesh and from tests against a second program. The cohesive energy's error also has an allowance for the free atoms, which is largest, and partly a guess, for an open d shell. Both errors leave out the RPA's own error. Between two forms of one formula the elements cancel, which usually leaves an error of 0.01 to 0.025 eV per atom. The calculations went as far as 216 k-points for NiAl."], "values": {"formation_energy_by_the_RPA_in_eV_per_atom": -0.6, "cohesive_energy_by_the_RPA_in_eV_per_atom": 4.34}, "structure": {"cell": {"a": 2.863}, "sites": [["Ni", "1a", 0, 0, 0], ["Al", "1b", 0.5, 0.5, 0.5]], "relaxed_in": "r²SCAN", "starting_structure": "a measured one from the Crystallography Open Database"}, "notes_on_the_results": {"notes": ["Formation energy by the RPA: −0.60 ± 0.04 eV per atom, from ferromagnetic fcc Ni (space group Fm-3m) and fcc Al (space group Fm-3m), whose energies were found beforehand. r²SCAN makes the moments of metallic Ni too large, so the magnetic part of its energy is the RPA's on PBEsol's orbitals, which in VASP changes the metal's energy by only 0.001 eV for each Ni atom. Solid Ni and Al are as r²SCAN+rVV10 relaxed them.", "r²SCAN itself gives a formation energy of −0.676 eV per atom.", "Cohesive energy by the RPA: 4.34 ± 0.31 eV per atom, from free atoms, without zero-point motion. For comparison, it gives 4.3 ± 0.6 for ferromagnetic fcc Ni and 3.22 for fcc Al, in eV per atom.", "r²SCAN itself gives a cohesive energy of 4.80 eV per atom."], "on_the_method": {"uncertainty_of_the_calculation": {"formation energy": "0.04 eV per atom", "cohesive energy": "0.31 eV per atom"}}}, "run_times": {"this_calculation": ["Choice of k-meshes: 2 s on 4 vCPUs (Intel Xeon).", "VASP, r²SCAN ground state (2 atoms, 24×24×24 k-mesh): 53 s on 16 vCPUs (AMD EPYC).", "VASP, RPA@r²SCAN total energy with its ground state (2 atoms, 4×4×4 k-mesh, 460 eV cutoff, all bands, 307 eV response cutoff): 98 s on 16 vCPUs (Intel Xeon).", "VASP, EXX@r²SCAN energy with its ground state, 2 runs (2 atoms, 4×4×4 k-mesh): 17 to 26 s each on 16 vCPUs (Intel Xeon).", "VASP, RPA@r²SCAN total energy at reduced cutoffs with its ground state, 3 runs (2 atoms, 380 eV cutoff, bands to 220 eV, 150 eV response cutoff): from 41 s (4×4×4 k-mesh) to 2.0 min (6×6×6 k-mesh) on 16 vCPUs, summing to 3.7 min.", "Together these used 1.9 vCPU-hours."]}}